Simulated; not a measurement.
{"formula": "KMnHP3O10", "space_group": "P-1", "property": "band gap", "method": {"name": "HSE06, without phonons or spin–orbit coupling", "program": "dft", "known_error": "In our tests on 44 magnetic insulators of 3d metals, HSE06 missed the measured gap, mostly an edge of absorption, by 0.7 eV on average, and was usually too wide."}, "notes": ["The least direct gap is taken within one spin.", "HSE06's band edges were sought on its k-mesh, at points where the ground state's bands lie at or near their edges, and where its own levels pointed to a narrower gap. So a place that symmetry doesn't fix is usually taken from those bands, and is only rough.", "Excitations within a partly filled d shell can absorb light far below this gap.", "Coordinates of k are in the reciprocal axes of the conventional cell.", "The remaining notes are on the crystal's structure and ground state.", "r²SCAN+U can choose the wrong magnetic order, or give one to a crystal that really has none."], "caution": "The crystal's structure or ground state is in some doubt; see the notes after the results.", "structure": {"cell": {"a": 7.184, "b": 7.314, "c": 9.189, "alpha": 71.38, "beta": 73.66, "gamma": 70.36}, "sites": [["K", "2i", 0.0719, 0.4581, 0.2411], ["Mn", "1a", 0, 0, 0], ["Mn", "1h", 0.5, 0.5, 0.5], ["H", "1b", 0, 0, 0.5], ["H", "1e", 0.5, 0.5, 0], ["P", "2i", 0.2409, 0.8837, 0.2863], ["P", "2i", 0.3359, 0.6916, 0.7962], ["P", "2i", 0.3526, 0.1042, 0.7151], ["O", "2i", 0.0969, 0.041, 0.3705], ["O", "2i", 0.1392, 0.7276, 0.9106], ["O", "2i", 0.1798, 0.1474, 0.8494], ["O", "2i", 0.1831, 0.885, 0.1402], ["O", "2i", 0.2823, 0.6725, 0.3911], ["O", "2i", 0.3324, 0.5736, 0.6876], ["O", "2i", 0.3477, 0.2661, 0.5681], ["O", "2i", 0.3604, 0.9052, 0.6786], ["O", "2i", 0.4484, 0.9478, 0.2202], ["O", "2i", 0.4776, 0.395, 0.1301]], "relaxed_in": "r²SCAN+U (U = 1.7 eV on Mn)", "starting_structure": "a calculated one from the Materials Project"}, "values": {"band_gap_eV": 3.12, "gap_type": "indirect", "valence_top_at": "zone-boundary point k = (0.5, 0, 0.5)", "conduction_bottom_at": "near k = (0.46, 0.28, −0.17)", "least_direct_gap_eV": 3.15, "least_direct_gap_at": "zone-boundary point k = (0.5, 0, 0.5)", "sizes_of_the_largest_moments_within_atomic_spheres_μB": {"Mn": 3.37}}, "ground_state": {"method": "r²SCAN+U", "program": "dft", "energy_above_hull_meV_per_atom": 0, "band_gap_eV": 1.5, "magnetic_order": "ferromagnetic", "kind_of_order_is_decided_in_this_method": false}, "notes_on_the_results": {"notes": ["Both edges belong to the majority spin.", "The remaining notes are on the crystal's structure and ground state.", "The magnetic order is undecided, since the lowest states are too close to rank with confidence."]}, "run_times": {"this_property": ["HSE06 single point with band energies (32 atoms, 3×3×3 k-mesh, bands at 10 k-points, spin-polarised): 58 s on 32 vCPUs (Intel Xeon)."]}}